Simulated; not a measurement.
{"formula": "CsLu7Se11", "space_group": "Cmce", "property": "formation and cohesive energy", "units": {"formation energy": "eV per atom", "cohesive energy": "eV per atom"}, "notes": ["The measured volume is a single paper's, mostly at room temperature, and other papers' can differ from it by 1 or 2%.", "These energies are for 0 K, without zero-point motion, and without spin–orbit coupling unless their method names it.", "The starting structure is a measured one from the Crystallography Open Database, with 76 atoms in the primitive cell.", "A method without structure_from relaxed the crystal itself. Its time sums all of its runs on this crystal, with any search of magnetic orders. A method with structure_from starts from that ground state, whose runs its time leaves out, and so does one with relaxed_again_from, which then relaxes the crystal by its own method. Runs on elements and free atoms, which many crystals share, are mostly left out too. Machines differ, so like runs' times can differ severalfold. K-points are counted before symmetry."], "calculated": {"the local density approximation": [{"method": "LDA", "program": "our DFT code", "notes": ["Its PAW files were made for PBE, and in tests two programs' LDA formation energies typically differed by 0.01 eV per atom, and by 0.02 in oxides."], "values": {"formation energy": -1.807}, "volume_above_measured_percent": -6.1, "vCPU_hours": 1.4, "longest_run": "Our DFT code, LDA single point with band energies (76 atoms, 8 k-points, bands at 12 k-points): 99 s on 16 vCPUs (Intel Xeon)"}], "GGAs": [{"method": "AM05", "program": "VASP 6.6.1", "values": {"formation energy": -1.768}, "volume_above_measured_percent": -0.2}, {"method": "BLYP", "program": "our DFT code", "values": {"formation energy": -1.864}, "volume_above_measured_percent": 9.0, "vCPU_hours": 2.2, "longest_run": "Our DFT code, BLYP single point with band energies (76 atoms, 8 k-points, bands at 13 k-points): 1.8 min on 16 vCPUs (Intel Xeon)"}, {"method": "PBE", "program": "VASP 6.6.1", "values": {"formation energy": -1.793}, "volume_above_measured_percent": 3.4}, {"method": "PBE", "program": "our DFT code", "values": {"formation energy": -1.798}, "volume_above_measured_percent": 3.0, "vCPU_hours": 2.1, "longest_run": "Our DFT code, PBE single point (76 atoms, 8 k-points, spin-polarised): 3.3 min on 16 vCPUs (Intel Xeon)"}, {"method": "PBEsol", "program": "our DFT code", "values": {"formation energy": -1.794}, "volume_above_measured_percent": -2.4, "vCPU_hours": 2.1, "longest_run": "Our DFT code, PBEsol single point with band energies (76 atoms, 8 k-points, bands at 12 k-points): 1.8 min on 16 vCPUs (Intel Xeon)"}, {"method": "PBEsol", "program": "VASP 6.6.1", "values": {"formation energy": -1.788}, "volume_above_measured_percent": -1.6}, {"method": "revPBE", "program": "our DFT code", "values": {"formation energy": -1.755}, "volume_above_measured_percent": 6.4, "vCPU_hours": 1.9, "longest_run": "Our DFT code, revPBE single point with band energies (76 atoms, 8 k-points, bands at 13 k-points): 2.4 min on 16 vCPUs (AMD EPYC)"}, {"method": "RPBE", "program": "our DFT code", "values": {"formation energy": -1.744}, "volume_above_measured_percent": 7.6, "vCPU_hours": 2.4, "longest_run": "Our DFT code, RPBE single point with band energies (76 atoms, 8 k-points, bands at 13 k-points): 2.2 min on 16 vCPUs (Intel Xeon)"}], "GGAs with dispersion forces": [{"method": "BEEF-vdW", "program": "VASP 6.6.1", "values": {"formation energy": -1.805}, "volume_above_measured_percent": 5.4}, {"method": "optB86b-vdW", "program": "VASP 6.6.1", "values": {"formation energy": -1.828}, "volume_above_measured_percent": -0.3}, {"method": "optB88-vdW", "program": "VASP 6.6.1", "values": {"formation energy": -1.87}, "volume_above_measured_percent": 1.4}, {"method": "PBE+D3", "program": "our DFT code", "values": {"formation energy": -1.807}, "volume_above_measured_percent": -1.7, "vCPU_hours": 1.7, "longest_run": "Our DFT code, PBE+D3 single point with band energies (76 atoms, 8 k-points, bands at 12 k-points): 2.0 min on 16 vCPUs (Intel Xeon)"}, {"method": "rev-vdW-DF2", "program": "VASP 6.6.1", "values": {"formation energy": -1.818}, "volume_above_measured_percent": -0.2}, {"method": "revPBE+D3", "program": "our DFT code", "values": {"formation energy": -1.808}, "volume_above_measured_percent": -2.6, "vCPU_hours": 1.7, "longest_run": "Our DFT code, revPBE+D3 relaxation (76 atoms, 8 k-points, 5 steps): 1.9 min on 16 vCPUs (Intel Xeon)"}, {"method": "rVV10", "program": "VASP 6.6.1", "values": {"formation energy": -1.764}, "volume_above_measured_percent": 3.2}, {"method": "vdW-DF-cx", "program": "VASP 6.6.1", "values": {"formation energy": -1.816}, "volume_above_measured_percent": -1.8}, {"method": "vdW-DF2", "program": "VASP 6.6.1", "values": {"formation energy": -1.846}, "volume_above_measured_percent": 9.7}, {"method": "vdW-DF3-opt2", "program": "VASP 6.6.1", "values": {"formation energy": -1.813}, "volume_above_measured_percent": -0.9}], "meta-GGAs": [{"method": "LAK", "program": "VASP 6.6.1", "values": {"formation energy": -1.986}, "volume_above_measured_percent": 4.4, "notes_on_the_results": {"notes": ["Its formation energy is from bcc Cs (space group Im-3m), hcp Lu (space group P6_3/mmc, ferromagnetic in LAK, unlike the real metal) and trigonal Se (space group P3_121)."]}}, {"method": "MS2", "program": "VASP 6.6.1", "values": {"formation energy": -1.881}, "volume_above_measured_percent": -0.3}, {"method": "r²SCAN", "program": "our DFT code", "values": {"formation energy": -2.084, "cohesive energy": 5.18}, "volume_above_measured_percent": 1.1, "vCPU_hours": 2.9, "longest_run": "Our DFT code, r²SCAN single point with band energies (76 atoms, 8 k-points, bands at 8 k-points): 3.4 min on 16 vCPUs (Intel Xeon)", "notes_on_the_results": {"notes": ["Its formation energy is from bcc Cs (space group Im-3m), hcp Lu (space group P6_3/mmc, ferromagnetic in r²SCAN, unlike the real metal; the moments lower it by about 25 meV per atom) and trigonal Se (space group P3_121)."]}}, {"method": "r²SCAN", "program": "VASP 6.6.1", "values": {"formation energy": -2.082, "cohesive energy": 5.17}, "volume_above_measured_percent": 1.7, "notes_on_the_results": {"notes": ["Its formation energy is from bcc Cs (space group Im-3m), hcp Lu (space group P6_3/mmc, ferromagnetic in r²SCAN, unlike the real metal; the moments lower it by about 25 meV per atom) and trigonal Se (space group P3_121)."]}}, {"method": "r²SCAN+D3", "program": "our DFT code", "values": {"formation energy": -2.094}, "volume_above_measured_percent": -0.9, "vCPU_hours": 2.4, "longest_run": "Our DFT code, r²SCAN+D3 single point with band energies (76 atoms, 8 k-points, bands at 8 k-points): 2.4 min on 16 vCPUs (Intel Xeon)", "notes_on_the_results": {"notes": ["Its formation energy is from bcc Cs (space group Im-3m), hcp Lu (space group P6_3/mmc, ferromagnetic in r²SCAN+D3, unlike the real metal; the moments lower it by about 25 meV per atom) and trigonal Se (space group P3_121)."]}}, {"method": "r²SCAN+D4", "program": "our DFT code", "values": {"formation energy": -2.087}, "volume_above_measured_percent": 0.0, "vCPU_hours": 3.0, "longest_run": "Our DFT code, r²SCAN+D4 single point (76 atoms, 8 k-points, spin-polarised): 4.1 min on 16 vCPUs (Intel Xeon)", "notes_on_the_results": {"notes": ["Its formation energy is from bcc Cs (space group Im-3m), hcp Lu (space group P6_3/mmc, ferromagnetic in r²SCAN+D4, unlike the real metal; the moments lower it by about 25 meV per atom) and trigonal Se (space group P3_121)."]}}, {"method": "r²SCAN+rVV10", "program": "our DFT code", "values": {"formation energy": -2.085, "cohesive energy": 5.38}, "volume_above_measured_percent": -0.9, "vCPU_hours": 2.9, "longest_run": "Our DFT code, r²SCAN+rVV10 single point with band energies (76 atoms, 8 k-points, bands at 12 k-points): 3.2 min on 16 vCPUs (Intel Xeon)", "notes_on_the_results": {"notes": ["Its formation energy is from bcc Cs (space group Im-3m), hcp Lu (space group P6_3/mmc, ferromagnetic in r²SCAN+rVV10, unlike the real metal; the moments lower it by about 25 meV per atom) and trigonal Se (space group P3_121)."]}}, {"method": "SCAN", "program": "VASP 6.6.1", "values": {"formation energy": -2.012}, "volume_above_measured_percent": -0.1, "notes_on_the_results": {"notes": ["Its formation energy is from bcc Cs (space group Im-3m), hcp Lu (space group P6_3/mmc, ferromagnetic in SCAN, unlike the real metal) and trigonal Se (space group P3_121)."]}}], "hybrid functionals": [{"method": "B3LYP", "program": "our DFT code", "values": {"formation energy": -2.092}, "volume_above_measured_percent": 7.3, "vCPU_hours": 9.2, "longest_run": "Our DFT code, B3LYP relaxation (76 atoms, 2 k-points, 7 steps): 5.6 min on 32 vCPUs (AMD EPYC)", "notes_on_the_results": {"notes": ["Its formation energy is from bcc Cs (space group Im-3m), hcp Lu (space group P6_3/mmc, ferromagnetic in the lowest state that our search found in B3LYP, unlike the real metal) and trigonal Se (space group P3_121)."]}}, {"method": "HSE06", "program": "our DFT code", "values": {"formation energy": -2.031}, "volume_above_measured_percent": 2.8, "vCPU_hours": 10, "longest_run": "Our DFT code, HSE06 single point with band energies (76 atoms, 3 k-points, bands at 1 k-point): 6.2 min on 32 vCPUs (Intel Xeon)", "notes_on_the_results": {"notes": ["Its formation energy is from bcc Cs (space group Im-3m), hcp Lu (space group P6_3/mmc, ferromagnetic in the lowest state that our search found in HSE06, unlike the real metal; the moments lower it by about 45 meV per atom) and trigonal Se (space group P3_121)."]}}, {"method": "HSE06+D3", "program": "our DFT code", "values": {"formation energy": -2.073}, "volume_above_measured_percent": -3.0, "vCPU_hours": 7.5, "longest_run": "Our DFT code, HSE06+D3 relaxation (76 atoms, 2 k-points, 6 steps): 3.8 min on 32 vCPUs (AMD EPYC)", "notes_on_the_results": {"notes": ["Its formation energy is from bcc Cs (space group Im-3m), hcp Lu (space group P6_3/mmc, ferromagnetic in the lowest state that our search found in HSE06+D3, unlike the real metal; the moments lower it by about 45 meV per atom) and trigonal Se (space group P3_121)."]}}, {"method": "HSEsol", "program": "our DFT code", "values": {"formation energy": -2.052}, "volume_above_measured_percent": -0.8, "vCPU_hours": 63, "longest_run": "Our DFT code, HSEsol relaxation (76 atoms, 2 k-points, 5 steps): 61 min on 32 vCPUs (AMD EPYC)", "notes_on_the_results": {"notes": ["Its formation energy is from bcc Cs (space group Im-3m), hcp Lu (space group P6_3/mmc, ferromagnetic in the lowest state that our search found in HSEsol, unlike the real metal) and trigonal Se (space group P3_121)."]}}, {"method": "PBE0", "program": "our DFT code", "values": {"formation energy": -2.045}, "volume_above_measured_percent": 2.7, "vCPU_hours": 15, "longest_run": "Our DFT code, PBE0 relaxation (76 atoms, 2 k-points, 6 steps): 11 min on 32 vCPUs (Intel Xeon)", "notes_on_the_results": {"notes": ["Its formation energy is from bcc Cs (space group Im-3m), hcp Lu (space group P6_3/mmc, ferromagnetic in the lowest state that our search found in PBE0, unlike the real metal) and trigonal Se (space group P3_121)."]}}, {"method": "r²SCAN0", "program": "our DFT code", "values": {"formation energy": -2.215}, "volume_above_measured_percent": 1.7, "vCPU_hours": 7.8, "longest_run": "Our DFT code, r²SCAN0 single point (76 atoms, 4 k-points): 4.4 min on 32 vCPUs (Intel Xeon)", "notes_on_the_results": {"notes": ["Its formation energy is from bcc Cs (space group Im-3m), hcp Lu (space group P6_3/mmc, ferromagnetic in the lowest state that our search found in r²SCAN0, unlike the real metal) and trigonal Se (space group P3_121)."]}}, {"method": "r²SCANh", "program": "our DFT code", "values": {"formation energy": -2.141}, "volume_above_measured_percent": 1.5, "vCPU_hours": 8.2, "longest_run": "Our DFT code, r²SCANh relaxation (76 atoms, 2 k-points, 5 steps): 5.0 min on 32 vCPUs (Intel Xeon)", "notes_on_the_results": {"notes": ["Its formation energy is from bcc Cs (space group Im-3m), hcp Lu (space group P6_3/mmc, ferromagnetic in the lowest state that our search found in r²SCANh, unlike the real metal) and trigonal Se (space group P3_121)."]}}]}, "without_a_value": [{"methods": ["HSE06 in VASP"], "why": "Our set-up doesn't run it: That cell is over our size limit for HSE06, which counts the cell's volume and its electrons."}, {"methods": ["r²SCAN in ABINIT"], "why": "It gave no result. It was stopped before it finished."}, {"methods": ["revTPSS in VASP"], "why": "Our set-up doesn't run it."}, {"methods": ["r²SCAN-L in VASP"], "why": "Our set-up doesn't run it."}, {"methods": ["OFR2 in VASP"], "why": "Our set-up doesn't run it."}]}